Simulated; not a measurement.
{"formula": "NiZnSi", "space_group": "Pnma", "property": "band gap", "method": {"name": "HSE06, without phonons or spin–orbit coupling", "program": "dft", "known_error": "In our tests HSE06 closed several narrow gaps, of up to 0.3 eV, and an optical one of 0.75 eV. A zero can also be false where the real crystal has a lower symmetry."}, "values": {"band_gap_eV": 0.0}, "structure": {"cell": {"a": 5.638, "b": 3.576, "c": 7.466}, "sites": [["Ni", "4c", 0.2175, 0.25, 0.1619], ["Zn", "4c", 0.4637, 0.25, 0.8474], ["Si", "4c", 0.3455, 0.25, 0.4607]], "relaxed_in": "r²SCAN", "starting_structure": "a calculated one from the Open Quantum Materials Database"}, "ground_state": {"method": "r²SCAN", "program": "dft", "energy_above_hull_meV_per_atom": 84, "band_gap_eV": 0.0, "magnetic_order": "none"}, "run_times": {"this_property": ["HSE06 single point with band energies (12 atoms, 108 k-points, bands at 9 k-points): 65 s on 16 vCPUs (Intel Xeon)."]}}